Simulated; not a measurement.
{"formula": "PbZrO4", "space_group": "I4_1/a", "property": "electronic permittivity and Born charges", "method": {"name": "HSE06 perturbation theory, with the ions held, on the structure from r²SCAN", "program": "dft", "known_error": "In our tests of HSE06 on 19 crystals without moments, the electronic permittivity was typically 2% from the measured one, and at worst 35% too low."}, "notes": ["Those differ slightly, which adds to the error of any difference between the runs, and can by itself fail a check.", "The indices and the reflectance, at normal incidence, hold well below the gap and above the vibrations, and the polarisability is by Clausius and Mossotti's relation. A single permittivity is a mean over directions, and the single index and the reflectance follow from the mean electronic permittivity. The principal indices are listed lowest first, and the birefringence is their spread.", "Tensors have x along a and y in the plane of a and b, and a Born tensor is that of the atom at its site's listed position, with a row for each direction of the field.", "The structure's stability wasn't tested in HSE06.", "The values leave out spin–orbit coupling.", "The remaining notes are on the crystal's structure and ground state.", "The gap in r²SCAN is typically 20 to 30% too narrow, by our tests."], "caution": "Some of these results are doubtful; see the notes after them.", "structure": {"origin_choice": 2, "cell": {"a": 5.209, "c": 10.763}, "sites": [["Pb", "4a", 0, 0.25, 0.125], ["Zr", "4b", 0, 0.25, 0.625], ["O", "16f", 0.2166, 0.0267, 0.7816]], "relaxed_in": "r²SCAN", "starting_structure": "a calculated one from the Open Quantum Materials Database"}, "values": {"electronic_permittivity": 5.46, "refractive_index": 2.34, "principal_refractive_indices": [2.208, 2.397, 2.397], "birefringence": 0.189, "reflectance_below_the_gap": 0.16, "electronic_polarisability_Å3_per_formula_unit": 10.4, "electronic_permittivity_tensor": [[5.75, 0, 0], [0, 5.75, 0], [0, 0, 4.88]], "born_charges_e": [{"site": "Pb", "mean": 4.58, "tensor": [[4.67, -0.17, 0], [0.17, 4.67, 0], [0, 0, 4.38]]}, {"site": "Zr", "mean": 5.56, "tensor": [[5.82, 0.13, 0], [-0.13, 5.82, 0], [0, 0, 5.04]]}, {"site": "O", "mean": -2.53, "tensor": [[-2.64, -0.61, -0.44], [-0.62, -2.6, 0.04], [-0.28, 0.24, -2.36]]}]}, "ground_state": {"method": "r²SCAN", "program": "dft", "energy_above_hull_meV_per_atom": 47, "magnetic_order": "none"}, "notes_on_the_results": {"notes": ["The field's k-mesh was a little too coarse. So HSE06's response is corrected by two thirds of the change that r²SCAN shows from that mesh to a converged one, since HSE06's electronic permittivity changed by about that share in our tests. Uncorrected, the mean electronic permittivity is 5.36."]}, "run_times": {"this_property": ["HSE06 single point (12 atoms, 32 k-points): 13 s on 16 vCPUs (AMD EPYC).", "HSE06 DFPT permittivity and Born charges with their ground state (12 atoms, 32 k-points): 4.5 min on 16 vCPUs (AMD EPYC).", "r²SCAN DFPT permittivity and Born charges with their ground state (12 atoms, 32 k-points): 51 s on 4 vCPUs (AMD EPYC).", "r²SCAN DFPT permittivity and Born charges with their ground state (12 atoms, 5×5×5 k-mesh, further k-points of its own for the field's response): 32 s on 4 vCPUs (Intel Xeon 6975P-C).", "Together these used 81 vCPU-minutes."]}}